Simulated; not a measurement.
{"formula": "BaSn2S5", "space_group": "Pccn", "property": "the band gap as a Kohn–Sham gap plus an explicit derivative discontinuity", "method": {"name": "the GLLB-SC potential, starting from the crystal as relaxed in r²SCAN+rVV10", "program": "GPAW 26.7.0", "run_in": "GLLB-SC", "in_general": "Kuisma and colleagues' potential (2010) models exact exchange, and jumps when an electron is added. It runs self-consistently on the ground state's structure, in any antiferromagnetic order, without spin–orbit coupling. Against measured gaps (Tran and Blaha's list, 2017), at measured cells, ours err by 0.35 eV without bias for 29 common s–p semiconductors. They average 0.8 eV too high for 19 wide-gap insulators, and 0.9 too low for four copper(I) compounds. GPAW gives the levels and the discontinuity, and our own scripts find the band edges. Any check in JDFTx uses pseudopotentials from an atomic solver of our own, since it can't read GPAW's files."}, "structure": {"cell": {"a": 6.673, "b": 10.693, "c": 11.352}, "sites": [["Ba", "4c", 0.25, 0.25, 0.1979], ["Sn", "8e", 0.2463, 0.5597, 0.4716], ["S", "4d", 0.25, 0.75, 0.3438], ["S", "8e", 0.0499, 0.5287, 0.6505], ["S", "8e", 0.0708, 0.1357, 0.4364]], "relaxed_in": "r²SCAN+rVV10", "starting_structure": "a measured one from the Crystallography Open Database"}, "values": {"band_gap_in_GLLB-SC_in_eV": 2.95, "excess_of_the_least_direct_gap_over_the_band_gap_in_GLLB-SC_in_eV": 0.05}, "notes_on_the_results": {"notes": ["Band gap in GLLB-SC, by GPAW, on the structure that r²SCAN+rVV10 gave: 2.95 eV, indirect, from a point near k = (0, 0, 0.39) to Γ. At their nearest, the two edges' k-points lie 0.22 Å⁻¹ apart. The least direct gap is 3.00 eV, at Γ. Here k is in the reciprocal axes of the conventional cell.", "The Kohn–Sham levels lie 2.05 eV apart, and the derivative discontinuity raises the empty ones by 0.90 eV.", "Band gap in r²SCAN+rVV10 itself, by our DFT code in the ground state: 1.97 eV, indirect, from a point near k = (0, 0, 0.39) to Γ."]}, "run_times": {"this_calculation": ["GPAW, GLLB-SC ground state and band-edge search (32 atoms, 12 k-points): 66 min on 16 vCPUs (AMD EPYC)."]}}